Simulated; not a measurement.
{"material": "amorphous La₀.₇P₀.₃O₁.₈ on GaN", "family": "amorphous insulators on GaN and silicon carbide", "design": {"channel": "GaN", "host": "La", "guest": "P", "share": 0.3, "nitrogen": 0}, "what": "one cell of amorphous La₀.₇P₀.₃O₁.₈", "formula": "La24O61P10", "method": "Quenched from the melt with the learned potential PET-MAD, which also gave the vibrations, and relaxed with its cell in r²SCAN (our DFT code). The gap with vibrations is from one snapshot, so its difference from the gap at rest is noisy. A gap is at Γ. It passes over one filled level for every 20 anions, and up to as many empty ones that are spread over fewer than ten atoms. The optical permittivity is from r²SCAN in VASP.", "check_against_measurements": {"summary": "Barriers for holes were compared with 18 photoemission values from three groups, mostly of simple oxides on GaN. A change of insulator within one group's values was 0.63 eV off, against 1.03 eV for predicting no change, but among the metal oxides alone it was hardly better than predicting no change. Barriers for electrons failed the same check (1.6 eV off, no better than no change), and oxynitrides, the interface's own dipole and the other properties are unchecked.", "properties": {"barrier for holes": {"bar": "missed, with an error in a change of 0.63 eV, where 0.5 was allowed and predicting no change gives 1.03", "least_change_taken_as_resolved": "0.65 eV"}}, "failed": {"barrier for electrons": "an error in a change of 1.63 eV, against a bar of 0.50 and 1.60 for predicting no change"}}, "known_limit": "Against 12 measured cases on GaN and SiC, ten of this method's conduction edges were within about 0.8 eV, as often high as low. MgO's was about 3 eV too low, and that of an oxide of Al and Ti 1.5 eV too high. So a change in the barrier for electrons between insulators was no better than predicting none.", "caveats": ["By our own rule, a cell is partly crystallised if its cations' strongest Bragg peak is over half a perfect crystal's. Glassy ones have 0.15 to 0.4 of it, and some lie between.", "The hybrid's gaps of these glasses can miss those of real films by about 2 eV either way. Silica's is 9.9 eV against a measured 8.9 (Afanas'ev and Stesmans, 2000), and MgO's barriers on GaN are 2.3 eV for holes and 0.1 for electrons, against a measured 1.2 and 2.8 (Supardan and colleagues, 2019)."], "quench_ps": 13.8, "partly_crystallised": false, "density_g_cm3": 5.162, "optical_permittivity_zz": 3.467, "gap_ev": {"r2scan": 4.372, "hse06": 5.441, "dielectric_dependent_pbe0": 6.529, "dielectric_dependent_pbe0_with_vibrations": 6.16}, "cations": {"La": {"anions_around": 7.333, "median_bond_angstrom": 2.545}, "P": {"anions_around": 4.0, "median_bond_angstrom": 1.543}}, "largest_force_left_ev_angstrom": 0.016, "structure_from_learned_potential": {"lattice_angstrom": [[11.384, 0.0, 0.0], [0.0, 11.384, 0.0], [0.0, 0.0, 11.384]], "sites_fractional": [["O", 0.0924, 0.2109, 0.309], ["La", 0.013, 0.5962, 0.2593], ["O", 0.7266, 0.159, 0.302], ["O", 0.804, 0.8877, 0.9878], ["La", 0.1345, 0.2043, 0.1025], ["O", 0.52, 0.8669, 0.3837], ["O", 0.1166, 0.5879, 0.4474], ["O", 0.1177, 0.3378, 0.4899], ["O", 0.8527, 0.5276, 0.7749], ["O", 0.2104, 0.9726, 0.1528], ["O", 0.3754, 0.3821, 0.8735], ["O", 0.7842, 0.9233, 0.207], ["O", 0.5253, 0.7771, 0.5906], ["La", 0.3175, 0.994, 0.7061], ["La", 0.6654, 0.5971, 0.623], ["La", 0.447, 0.1786, 0.9346], ["O", 0.342, 0.2123, 0.1081], ["P", 0.6245, 0.5456, 0.9067], ["O", 0.7298, 0.498, 0.9928], ["O", 0.1556, 0.4345, 0.1445], ["La", 0.2911, 0.4817, 0.4784], ["La", 0.4903, 0.3166, 0.6734], ["La", 0.9922, 0.5037, 0.6124], ["O", 0.5189, 0.5594, 0.9833], ["O", 0.0544, 0.6557, 0.7658], ["O", 0.8062, 0.3467, 0.136], ["O", 0.3653, 0.2801, 0.5023], ["O", 0.3805, 0.7432, 0.8984], ["O", 0.4376, 0.3583, 0.3139], ["O", 0.3497, 0.896, 0.516], ["P", 0.6503, 0.0728, 0.7121], ["La", 0.9699, 0.046, 0.5746], ["O", 0.0102, 0.5605, 0.0389], ["La", 0.7598, 0.3453, 0.3743], ["O", 0.1106, 0.819, 0.8991], ["O", 0.0752, 0.9544, 0.435], ["La", 0.8889, 0.6677, 0.8989], ["P", 0.8247, 0.76, 0.4635], ["O", 0.853, 0.1664, 0.9105], ["O", 0.6476, 0.4835, 0.2031], ["O", 0.2211, 0.5554, 0.9768], ["O", 0.2036, 0.7963, 0.6912], ["P", 0.0936, 0.7857, 0.7681], ["P", 0.0328, 0.2899, 0.3982], ["O", 0.2093, 0.4765, 0.6644], ["O", 0.4452, 0.8325, 0.1316], ["P", 0.6942, 0.4092, 0.1022], ["La", 0.7595, 0.1193, 0.0952], ["P", 0.1178, 0.4804, 0.0215], ["O", 0.8535, 0.6966, 0.5805], ["O", 0.1212, 0.0785, 0.6913], ["P", 0.7942, 0.8295, 0.1107], ["O", 0.5465, 0.0592, 0.625], ["La", 0.1704, 0.2775, 0.7615], ["La", 0.3414, 0.5737, 0.7947], ["O", 0.9791, 0.3183, 0.6976], ["La", 0.0246, 0.9325, 0.24], ["O", 0.3869, 0.6991, 0.4323], ["La", 0.8123, 0.3184, 0.7915], ["La", 0.5373, 0.6895, 0.2468], ["O", 0.5657, 0.0508, 0.0618], ["O", 0.1384, 0.7492, 0.2518], ["La", 0.9941, 0.0237, 0.8952], ["O", 0.6026, 0.3258, 0.0513], ["La", 0.6524, 0.0354, 0.4329], ["O", 0.6244, 0.1866, 0.7865], ["La", 0.3986, 0.0227, 0.1951], ["La", 0.1703, 0.7828, 0.462], ["La", 0.2656, 0.7595, 0.069], ["O", 0.4069, 0.9917, 0.8821], ["O", 0.6667, 0.6634, 0.8566], ["O", 0.1534, 0.1386, 0.9187], ["O", 0.9925, 0.8644, 0.7236], ["La", 0.5473, 0.86, 0.9412], ["O", 0.908, 0.7572, 0.1279], ["O", 0.8033, 0.8925, 0.4842], ["P", 0.458, 0.262, 0.4051], ["O", 0.4581, 0.1351, 0.3612], ["O", 0.9313, 0.7485, 0.3809], ["O", 0.9291, 0.2216, 0.4553], ["O", 0.6876, 0.7471, 0.1062], ["La", 0.3901, 0.4255, 0.1009], ["O", 0.9719, 0.0678, 0.0986], ["O", 0.9683, 0.3985, 0.3412], ["O", 0.6689, 0.967, 0.7889], ["O", 0.0891, 0.3757, 0.9444], ["O", 0.3738, 0.6008, 0.1874], ["O", 0.759, 0.1046, 0.6345], ["O", 0.7633, 0.44, 0.5547], ["P", 0.4491, 0.8091, 0.4865], ["O", 0.4596, 0.5113, 0.6166], ["O", 0.7157, 0.6955, 0.4137], ["O", 0.616, 0.4569, 0.8068], ["O", 0.3557, 0.1866, 0.737], ["O", 0.5787, 0.2766, 0.4686]]}, "structure_after_r2scan": {"lattice_angstrom": [[11.513, -0.01, 0.34], [-0.01, 11.255, 0.13], [0.34, 0.13, 11.478]], "sites_fractional": [["O", 0.0795, 0.2997, 0.2917], ["La", 0.0651, 0.5582, 0.2617], ["O", 0.7468, 0.1418, 0.3219], ["O", 0.7637, 0.9299, 0.9877], ["La", 0.1331, 0.1825, 0.1127], ["O", 0.4978, 0.8694, 0.3701], ["O", 0.1467, 0.5986, 0.4397], ["O", 0.1408, 0.3335, 0.4959], ["O", 0.852, 0.5411, 0.7621], ["O", 0.2019, 0.9839, 0.1645], ["O", 0.3819, 0.3632, 0.8367], ["O", 0.76, 0.9177, 0.2088], ["O", 0.5636, 0.804, 0.5688], ["La", 0.3072, 0.9579, 0.7449], ["La", 0.6722, 0.5926, 0.6329], ["La", 0.4502, 0.1747, 0.925], ["O", 0.3403, 0.2104, 0.0994], ["P", 0.6149, 0.5456, 0.9178], ["O", 0.7134, 0.5019, 0.0085], ["O", 0.1628, 0.4147, 0.1002], ["La", 0.3214, 0.4812, 0.4686], ["La", 0.5147, 0.3137, 0.6606], ["La", 0.0274, 0.52, 0.6202], ["O", 0.5007, 0.5602, 0.9872], ["O", 0.0704, 0.6667, 0.788], ["O", 0.7781, 0.3683, 0.1772], ["O", 0.3733, 0.2569, 0.5219], ["O", 0.3845, 0.7682, 0.8464], ["O", 0.3829, 0.3146, 0.3142], ["O", 0.3588, 0.8823, 0.545], ["P", 0.685, 0.08, 0.7176], ["La", 0.989, 0.0161, 0.5756], ["O", 0.0229, 0.5654, 0.0349], ["La", 0.7672, 0.3177, 0.4114], ["O", 0.1331, 0.8644, 0.8601], ["O", 0.0776, 0.9386, 0.4135], ["La", 0.8829, 0.6582, 0.9065], ["P", 0.8267, 0.7217, 0.4266], ["O", 0.8441, 0.2038, 0.9421], ["O", 0.5939, 0.489, 0.2024], ["O", 0.2408, 0.5913, 0.9963], ["O", 0.1304, 0.8268, 0.6407], ["P", 0.0713, 0.8008, 0.7616], ["P", 0.0401, 0.3099, 0.4203], ["O", 0.2274, 0.4872, 0.6512], ["O", 0.4239, 0.8171, 0.1301], ["P", 0.6709, 0.4141, 0.122], ["La", 0.748, 0.1325, 0.1083], ["P", 0.1377, 0.5016, 0.9973], ["O", 0.8641, 0.66, 0.5396], ["O", 0.1127, 0.0717, 0.6987], ["P", 0.7714, 0.8465, 0.0954], ["O", 0.6573, 0.1042, 0.5883], ["La", 0.1885, 0.2703, 0.744], ["La", 0.3407, 0.5619, 0.7938], ["O", 0.9955, 0.3343, 0.703], ["La", 0.9925, 0.9048, 0.2388], ["O", 0.411, 0.6895, 0.4565], ["La", 0.817, 0.3305, 0.7867], ["La", 0.5187, 0.6844, 0.2482], ["O", 0.56, 0.0515, 0.0684], ["O", 0.1363, 0.7469, 0.2268], ["La", 0.9681, 0.0499, 0.8928], ["O", 0.5988, 0.3169, 0.0698], ["La", 0.6658, 0.987, 0.4152], ["O", 0.6402, 0.1916, 0.7856], ["La", 0.3999, 0.0276, 0.1926], ["La", 0.2052, 0.7908, 0.4195], ["La", 0.2496, 0.8118, 0.0382], ["O", 0.3672, 0.9826, 0.9453], ["O", 0.6606, 0.6641, 0.8639], ["O", 0.1256, 0.1695, 0.9192], ["O", 0.9446, 0.8462, 0.7703], ["La", 0.5423, 0.8592, 0.9417], ["O", 0.8918, 0.7863, 0.0842], ["O", 0.8308, 0.8595, 0.4435], ["P", 0.4477, 0.2455, 0.4064], ["O", 0.4748, 0.1177, 0.3716], ["O", 0.9127, 0.6947, 0.3233], ["O", 0.9597, 0.2053, 0.4629], ["O", 0.6735, 0.7535, 0.0944], ["La", 0.382, 0.4174, 0.1273], ["O", 0.9613, 0.0577, 0.1038], ["O", 0.958, 0.4236, 0.4243], ["O", 0.6218, 0.9719, 0.7711], ["O", 0.1354, 0.4431, 0.8814], ["O", 0.3539, 0.5605, 0.2611], ["O", 0.8191, 0.0778, 0.7211], ["O", 0.7153, 0.3938, 0.5972], ["P", 0.4611, 0.81, 0.4935], ["O", 0.4805, 0.5147, 0.626], ["O", 0.7032, 0.6772, 0.4056], ["O", 0.6171, 0.4536, 0.8239], ["O", 0.3758, 0.1422, 0.7428], ["O", 0.5607, 0.3136, 0.4295]]}, "run_times": ["r²SCAN and HSE06 on the channel's crystal in our DFT code (4 atoms): 11 s on 16 vCPUs (Intel Xeon).", "melt, quench and vibrations of the glass with PET-MAD, 6 runs (95 atoms): 1,522 to 2,296 s each on 4 vCPUs (AMD EPYC).", "r²SCAN relaxation of the glass in our DFT code, 6 runs (95 atoms): 286 to 818 s each on 16 vCPUs (AMD EPYC).", "levels of the glass in our DFT code, once with HSE06 and twice with dielectric-dependent PBE0, 6 runs (95 atoms): 222 to 416 s each on 16 vCPUs (AMD EPYC, Intel Xeon).", "melt and quench of the insulator on the channel with PET-MAD, 10 runs (278 atoms): 1,310 to 2,300 s each on 16 vCPUs (AMD EPYC).", "r²SCAN relaxation of the stack in our DFT code, 10 runs (368 atoms): 522 to 1,281 s each on 16 vCPUs (Intel Xeon)."]}